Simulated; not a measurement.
{"formula": "MgAl2O4", "space_group": "Cmcm", "property": "point defect", "of": {"defect": "interstitial Mg"}, "method": {"name": "r²SCAN supercell at one k-point, searched from several starting structures in PBEsol, corrected for its size, and set against HSE06's band edges", "program": "VASP 6.6.1, with our DFT code for the band edges and the permittivity, and pydefect 0.10.1 for the correction", "known_error": "This sort of defect wasn't checked systematically, but donors' levels deeper than 0.1 eV were 0.4 eV from measured ones on average, and anion vacancies' 0.6 eV; formation energies were 0.5 eV off for Schottky and Frenkel pairs, nearly all in halides, and a like calculation of neutral oxygen vacancies was 0.8 eV off."}, "notes": ["Charges from +2 to 0 were calculated, in a supercell of 112 atoms whose images lie 10.7 Å apart. There, at one mean-value k-point, away from Γ, VASP relaxed seven defect structures with PBEsol, and then, with r²SCAN, the best at each charge that the defect held. A relaxation stops, often at its first step in the second functional, once it is predicted to gain under 4 meV more in the first or 8 meV in the second, and that gain is counted. One that runs out of steps may have up to 50 meV left. The size correction (after Kumagai and Oba) uses a static permittivity of 11.5 to 18.4 by axis.", "Only its likeliest places were calculated, so a lower one may have been missed. Only the nearest neighbours are listed, so longer bonds may be left out. HSE06 often makes so wide a gap too narrow, by a few tenths of an eV or, in the widest, by over 2 eV, so levels may lie further from one edge or both than is given, and one just inside the true gap may be missed. The edges' error also passes into the formation energies of charged states, and of those with a shallow or localised carrier.", "The remaining notes are on the crystal's structure and ground state.", "The gap in r²SCAN is typically 20 to 30% too narrow, by our tests."], "caution": "Some of these results are doubtful; see the notes after them.", "structure": {"cell": {"a": 2.775, "b": 9.17, "c": 9.372}, "sites": [["Mg", "4c", 0, 0.1113, 0.25], ["Al", "8f", 0, 0.3656, 0.0731], ["O", "4a", 0, 0, 0], ["O", "4c", 0, 0.4518, 0.25], ["O", "8f", 0, 0.2699, 0.6101]], "relaxed_in": "r²SCAN", "starting_structure": "a calculated one from the Open Quantum Materials Database"}, "values": {"host_band_gap_eV": 7.12, "stable_charges": [2, 1], "further_charges_may_be_stable": true, "transition_levels": [{"charges": "+2/+1", "above_valence_band_eV": null, "below_conduction_band_eV": null}], "formation_energy_with_fermi_level_at_valence_band_top_eV": {"+2": -2.32, "+1": null}, "formation_energy_with_fermi_level_in_mid_gap_eV": 4.8, "growth_for_these_energies": {"favours_the_defect": "most", "chemical_potentials_from_elements_at_0_K_eV": {"Mg": -0.43}, "in_equilibrium_with": ["the phases into which the crystal would decompose, in its place", "elemental Al", "solid MgO from the Materials Project"]}, "opposite_growth": {"chemical_potentials_from_elements_at_0_K_eV": {"Mg": -4.85}, "in_equilibrium_with": ["the phases into which the crystal would decompose, in its place", "O₂ gas at 1000 K and 1 bar", "solid Mg₃Al₁₄O₂₄ from the Materials Project"], "adds_to_formation_energy_eV": 4.42}, "unpaired_electrons": {"+2": 0, "+1": 1}}, "ground_state": {"method": "r²SCAN", "program": "our DFT code", "energy_above_hull_meV_per_atom": 97, "magnetic_order": "none"}, "notes_on_the_results": {"notes": ["Aligned by the mean electrostatic potential, HSE06's valence-band top lies 0.93 eV below r²SCAN's, and its conduction-band bottom 0.04 eV above r²SCAN's, whose gap is 6.15 eV with the supercell's settings. Unless it is said below, a deep level stays put while those edges move, so its depth changes by that edge's shift.", "It isn't known whether the defect can turn negative.", "At a charge of +2, it has 4 O at 1.77 Å. At a charge of +1 the defect has the localised electron. 30% of its orbital is on one Al, with 46% in all on four O and 11% on one Mg nearby. The Al's 6 bonds to O, of 1.83 to 2.04 Å, change by between −0.07 and +0.66 Å. The Al moves 0.25 Å relative to those neighbours.", "These energies put the crystal 55 meV per atom above its competing phases of other formulas, so it is taken as level with them, which narrows the chemical potentials' range or fixes them. From its element at 0 K, whatever else that would form, it costs 0.43 eV less.", "The following capture's numbers are only for information, and aren't settled, since the energy of one of its two charges isn't. At a charge of +1 the defect can capture a hole from the valence-band top, which frees 5.14 eV. The atoms then move, by 3.7 amu^½ Å in mass-weighted distance, and give 2.53 eV to phonons, so the emission peaks at 2.61 eV. Of that relaxation, 0.50 eV is the correction for the cell's size, mostly for the ions' polarisation beyond it. The motion and its forces are only those within the cell. By the forces that set off that motion, the phonons' mean energy is 62 meV, and so the Huang–Rhys factor is 41. That makes the band 0.93 eV wide at half its height in the cold, and 1.02 eV at 300 K. The two states' parabolas cross 0.67 eV up, which is the classical barrier to capture without light. Any error in HSE06's gap passes into these energies.", "These further numbers aren't settled. By r²SCAN's own states, at +2, +1 and 0, without the trapped one, the metastable (+1/0) lies 1.06 eV below the conduction-band bottom, and (+2/0) lies 0.52 eV below the conduction-band bottom. A carrier in a wide orbital is counted from its band edge there, and moves with it from r²SCAN to HSE06. The energy of so spread an electron depends on the cell. At its one k-point, the perfect crystal's lowest empty level lies 0.66 eV above the conduction-band bottom.", "At a charge of +1 the electron is loosely trapped. In our tests such ones came out up to 1.1 eV deeper than in HSE06, so that charge's energy and levels aren't settled. Whether a charge more negative than +1 is stable isn't known, since that turns on an energy that this method can't give.", "These numbers aren't settled, and are only for information. With the Fermi level at the valence-band top, the formation energy came out at 2.82 eV at a charge of +1 and 9.91 eV or less at 0. A bound isn't a run's energy, but that of the next charge with a weakly bound carrier added. A localised carrier's energy is from an orbital of the distorted cell without it, and moves with its band edge from r²SCAN to HSE06. Counted from the valence-band top, the runs put the level (+2/+1) at 5.13 eV.", "O₂ is taken as no richer than at 1000 K and 1 bar, and all else is at 0 K. With the Fermi level less than 1.16 eV above the valence-band top its energy is below zero, so it would form until it had pushed the Fermi level back. No growth is in equilibrium with so unstable a crystal. Its own atoms' chemical potentials are on average 0.06 eV higher than those that are used, and one element's may be several times that, which would shift the formation energies, but not the levels.", "The remaining notes are on the crystal's structure and ground state.", "The crystal lies 97 meV per atom above another structure of this formula, a measured one (COD 9005807) in space group Fd-3m."]}, "run_times": {"this_property": ["Our DFT code, r²SCAN single point (14 atoms, 80 k-points): 6 s on 4 vCPUs (AMD EPYC).", "Our DFT code, HSE06 single point with band energies (14 atoms, 40 k-points, bands at 3 k-points): 22 s on 16 vCPUs (AMD EPYC).", "Our DFT code, r²SCAN single point with band energies (14 atoms, 225 k-points, bands at 4 k-points): 14 s on 4 vCPUs (Intel Xeon).", "Our DFT code, r²SCAN DFPT Γ-point phonons, permittivity and Born charges with their ground state (14 atoms, 80 k-points, further k-points of its own for the field's response): 14 s on 16 vCPUs (AMD EPYC).", "pydefect, finite-size charge corrections, 11 runs: 2 to 3 s each on 4 vCPUs (Intel Xeon), summing to 28 s.", "Its runs, timed or not, include those on the perfect crystal, and any on an element, but not those behind its hull of competing phases."]}}